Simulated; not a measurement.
{"material": "amorphous Ge₂₈As₂₆Sb₁₅Se₃₁", "family": "selector and phase-change alloys", "design": {"base": "Ge", "second": "As", "second_percent": 26, "third": "Se", "third_percent": 31, "fourth": "Sb", "fourth_percent": 15}, "nominal_atomic_percent": {"As": 26.0, "Ge": 28.0, "Sb": 15.0, "Se": 31.0}, "method": "One cell of this glass, which learned potentials quenched from the melt and DFT then relaxed. One cell's values scatter about the glass's. The melts were cooled under a load, which was chosen to bring six trial glasses near their measured densities. So fast a quench leaves more disorder than a real glass has, and the composition may really crystallise or unmix. VASP then calculated the cells in r²SCAN+rVV10 at one k-point, without spin. A cell counts as relaxed if no force is over 0.15 eV/Å. A learned potential proposes how the ions follow a strain or a field, and directions in which it slides are pinned. That can leave one cell's modulus a fifth too high. The moduli are Voigt's averages, an upper bound. Neighbours are counted within 0.4 Å of the sum of their covalent radii but not across four-membered rings, and their means are over the atoms. The mean bond length averages each kind of bond's median. The formation energy is from the elements' crystals and molecules, whose runs had their own cutoff and k-meshes, with no correction. The electrons' responses are plain r²SCAN's. The spectrum is of independent electrons on a finer mesh, with the empty bands raised by HSE06's shift. Tauc's line is fitted where α is 100,000 to 400,000 per cm. The index is at 1550 nm, from that spectrum alone. The index leaves out the defects' absorption, below the Tauc gap or under 0.25 eV in r²SCAN. A nearly gapless cell's index can be a fifth from the others'.", "check_against_measurements": {"summary": "Against measurements on chalcogenide films and glasses, this method's mean error, and its root-mean-square error in a change, were: density 3% low and 4% (32 cases, and 1 with no value); Young's modulus 14% low and 20% (32 cases); index 7% high and 11% (18 cases); dielectric constant κ 4% high and 24% (8 cases, and 2 with no value); Tauc gap 22% low and 29% (27 cases). Over amorphous materials of all sorts, they were 1% high and 2% for 50 bond lengths, and 1% high and 13% for 53 coordination numbers. Between like materials the Tauc gap did no better than predicting no change. There were too few cases to judge dielectric constant κ. No formation energy or thermal conductivity was compared.", "properties": {"density": {"bar": "met", "least_change_taken_as_resolved": "10%"}, "Young's modulus": {"bar": "missed, with an error in a change of 20%, against a bar of 13% and 44% for predicting no change", "least_change_taken_as_resolved": "22%"}, "refractive index": {"bar": "missed, with an error in a change of 11%, against a bar of 3.5% and 22% for predicting no change", "least_change_taken_as_resolved": "13%"}, "mean bond length": {"bar": "missed, with an error in a change of 2.7% among films, against a bar of 2% and 22% for predicting no change", "least_change_taken_as_resolved": "4%"}, "mean coordination number": {"bar": "missed, with an error in a change of 13% (15% among films), against a bar of 10% and 69% for predicting no change", "least_change_taken_as_resolved": "17%"}}, "failed": {"Tauc gap, between like materials": "an error in a change of 29%, against a bar of 9% and 24% for predicting no change"}}, "atoms_in_the_cell": {"As": 27, "Ge": 29, "Sb": 15, "Se": 32}, "density_g_per_cm3": 5.04, "youngs_modulus_gpa": 33.602, "mean_coordination": 3.01, "mean_bond_length_angstrom": 2.527, "formation_energy_ev_per_atom": -0.029, "static_dielectric_constant": 19.44, "refractive_index": 4.048, "tauc_gap_ev": 0.734, "bulk_modulus_gpa": 24.279, "shear_modulus_gpa": 13.236, "electronic_dielectric_constant": 13.332, "hse06_gap_between_levels_at_gamma_ev": 0.81, "failures": [], "structure_from_the_learned_potential": {"cubic_cell_side_angstrom": 14.069, "positions_angstrom": {"As": [[7.495, 8.973, 7.917], [5.151, 0.961, 9.294], [1.367, 12.916, 7.061], [7.249, 13.166, 5.641], [10.19, 10.34, 1.579], [1.943, 13.032, 2.47], [3.947, 1.865, 7.253], [3.435, 8.824, 13.533], [8.462, 11.063, 5.252], [5.667, 12.163, 7.296], [5.703, 3.292, 9.919], [2.961, 0.137, 5.746], [0.549, 8.229, 11.267], [0.922, 0.473, 8.859], [5.541, 1.745, 13.253], [12.466, 3.291, 7.502], [7.094, 10.45, 13.986], [12.131, 5.316, 6.114], [6.351, 10.073, 6.109], [2.475, 3.076, 2.46], [3.601, 14.032, 0.944], [10.739, 2.728, 11.076], [7.221, 2.584, 11.716], [8.986, 10.481, 9.259], [2.819, 7.175, 11.722], [1.982, 1.776, 0.403], [7.148, 8.557, 2.918]], "Ge": [[3.608, 12.355, 4.181], [8.425, 6.946, 4.376], [10.497, 11.713, 11.347], [9.165, 7.634, 6.712], [0.982, 8.161, 2.103], [10.081, 11.105, 7.123], [6.381, 7.13, 9.145], [1.757, 1.089, 3.751], [10.359, 0.722, 1.347], [9.605, 6.108, 8.694], [3.397, 12.851, 12.819], [9.296, 11.655, 13.647], [7.437, 4.73, 3.868], [11.872, 9.185, 0.068], [6.974, 3.65, 7.853], [7.588, 11.198, 2.383], [12.793, 13.381, 9.121], [11.079, 4.345, 3.938], [12.298, 4.2, 9.831], [13.372, 13.28, 5.68], [5.949, 12.823, 3.566], [3.905, 0.838, 11.468], [1.323, 9.883, 12.868], [7.376, 12.335, 9.092], [1.909, 6.526, 7.532], [11.538, 12.215, 2.613], [4.31, 8.084, 10.009], [4.853, 10.703, 12.692], [14.027, 5.737, 4.55]], "Sb": [[8.84, 0.448, 11.264], [14.0, 4.109, 2.368], [1.125, 9.808, 9.102], [0.558, 6.158, 0.331], [11.091, 13.694, 7.037], [3.343, 3.189, 12.616], [12.629, 2.339, 12.95], [9.18, 4.283, 12.581], [4.896, 5.546, 1.133], [0.995, 2.833, 7.308], [3.293, 9.532, 2.483], [4.84, 7.337, 3.468], [6.244, 1.98, 5.749], [8.023, 7.934, 0.432], [10.676, 3.374, 0.869]], "Se": [[9.323, 3.785, 8.28], [8.542, 0.35, 8.666], [2.015, 4.69, 9.04], [14.002, 4.104, 11.529], [13.237, 11.472, 4.092], [8.176, 6.677, 10.563], [13.6, 1.364, 4.548], [7.316, 4.673, 1.484], [11.095, 9.008, 6.456], [0.015, 7.917, 7.636], [8.378, 13.761, 0.388], [10.145, 13.904, 3.603], [2.769, 10.294, 4.976], [4.924, 10.365, 10.308], [12.348, 13.545, 0.786], [6.06, 5.782, 7.228], [12.108, 6.763, 0.176], [12.911, 10.997, 8.708], [1.276, 12.099, 12.017], [13.684, 8.052, 4.015], [11.662, 9.588, 11.821], [10.401, 6.626, 3.189], [6.754, 12.844, 11.327], [8.999, 3.111, 4.536], [5.576, 1.03, 3.115], [5.949, 6.926, 13.268], [5.269, 4.151, 4.611], [14.04, 10.079, 0.861], [3.617, 8.207, 7.723], [2.189, 5.55, 5.375], [11.626, 6.463, 9.871], [12.211, 13.485, 11.421]]}}, "structure_relaxed_by_dft": {"cubic_cell_side_angstrom": 14.086, "positions_angstrom": {"As": [[7.523, 9.076, 7.843], [5.154, 1.01, 9.376], [1.401, 12.929, 7.089], [7.426, 13.308, 5.625], [10.392, 10.315, 1.669], [1.997, 13.057, 2.443], [3.921, 1.87, 7.31], [3.522, 9.019, 13.4], [8.487, 11.117, 5.159], [5.796, 12.333, 7.259], [5.597, 3.403, 9.966], [2.993, 0.133, 5.767], [0.615, 8.187, 11.289], [0.933, 0.452, 8.908], [5.468, 1.697, 13.3], [12.428, 3.325, 7.561], [7.21, 10.36, 0.054], [11.994, 5.275, 6.055], [6.359, 10.216, 6.061], [2.454, 3.073, 2.424], [3.524, 14.061, 0.805], [10.662, 2.829, 11.079], [7.123, 2.648, 11.746], [9.048, 10.513, 9.211], [2.927, 7.251, 11.735], [1.874, 1.752, 0.374], [7.246, 8.467, 3.183]], "Ge": [[3.705, 12.398, 4.137], [8.531, 6.748, 4.462], [10.559, 11.624, 11.384], [9.193, 7.628, 6.728], [1.107, 8.214, 2.12], [10.118, 11.144, 7.048], [6.349, 7.318, 9.14], [1.767, 1.083, 3.767], [10.377, 0.637, 1.386], [9.569, 6.165, 8.745], [3.292, 12.807, 12.726], [9.409, 11.43, 13.674], [7.483, 4.582, 3.959], [12.07, 9.198, 0.17], [6.896, 3.723, 7.896], [7.876, 11.656, 2.227], [12.808, 13.373, 9.128], [11.112, 4.029, 3.973], [12.298, 4.264, 9.867], [13.432, 13.296, 5.693], [6.045, 12.988, 3.547], [3.816, 0.853, 11.494], [1.381, 9.963, 12.767], [7.466, 12.389, 9.087], [1.768, 6.362, 7.525], [11.732, 12.188, 2.611], [4.206, 8.241, 9.869], [5.011, 10.871, 12.289], [13.906, 5.741, 4.47]], "Sb": [[8.858, 0.585, 11.323], [14.043, 4.173, 2.208], [1.054, 9.66, 8.999], [0.749, 6.228, 0.34], [11.152, 13.766, 7.026], [3.29, 3.186, 12.654], [12.467, 2.388, 13.009], [9.062, 4.355, 12.593], [4.9, 5.516, 1.232], [0.931, 2.772, 7.342], [3.43, 9.505, 2.474], [4.903, 7.278, 3.551], [6.182, 1.98, 5.788], [8.139, 7.904, 0.704], [10.4, 3.316, 0.898]], "Se": [[9.273, 3.851, 8.284], [8.663, 0.386, 8.724], [1.987, 4.579, 9.084], [13.938, 4.095, 11.64], [13.394, 11.458, 4.135], [8.108, 6.743, 10.583], [13.608, 1.343, 4.551], [7.289, 4.473, 1.581], [11.112, 9.02, 6.392], [13.934, 7.7, 7.665], [8.421, 13.547, 0.413], [10.242, 13.797, 3.621], [2.848, 10.342, 4.964], [4.28, 10.598, 9.877], [12.462, 13.617, 0.817], [6.032, 5.882, 7.273], [12.261, 6.801, 0.267], [12.853, 10.988, 8.721], [1.069, 12.181, 12.003], [13.757, 8.097, 3.995], [11.811, 9.6, 11.925], [10.496, 6.362, 3.224], [6.818, 12.858, 11.324], [8.972, 2.852, 4.562], [5.395, 1.156, 3.176], [6.017, 6.972, 13.507], [5.255, 4.186, 4.682], [0.141, 10.152, 0.871], [3.447, 8.046, 7.584], [2.006, 5.368, 5.366], [11.555, 6.51, 9.991], [12.079, 13.638, 11.377]]}}, "run_times": ["melt and quench on a learned NEP in LAMMPS, and an anneal on PET-MAD-S 1.6, 6 runs (97 to 103 atoms): 1,137 to 1,611 s each on 4 vCPUs (AMD EPYC).", "r²SCAN+rVV10 relaxation in VASP, 6 runs (97 to 103 atoms): 312 to 1,684 s each on 16 vCPUs (AMD EPYC, Intel Xeon).", "r²SCAN response to a field in VASP, 3 runs (97 to 103 atoms): 1,401 to 3,366 s each on 16 vCPUs (AMD EPYC, Intel Xeon).", "r²SCAN+rVV10 force constants in VASP, 3 runs (97 to 103 atoms): 453 to 693 s each on 16 vCPUs (AMD EPYC, Intel Xeon).", "r²SCAN+rVV10 elastic constants in VASP, 6 runs (97 to 103 atoms): 756 to 1,283 s each on 16 vCPUs (AMD EPYC, Intel Xeon).", "HSE06 levels in VASP, 4 runs (97 to 103 atoms): 161 to 277 s each on 16 vCPUs (AMD EPYC, Intel Xeon).", "r²SCAN optical spectrum in VASP, 4 runs (97 to 103 atoms): 363 to 713 s each on 16 vCPUs (AMD EPYC, Intel Xeon).", "r²SCAN response to a field in VASP, with no result: 85 s on 16 vCPUs (AMD EPYC)."]}